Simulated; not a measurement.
{"formula": "AuI7", "space_group": "P-1", "property": "band gap", "method": {"name": "HSE06, without phonons or spin–orbit coupling, but for the values that name the coupling", "program": "dft", "known_error": "In our one test on a compound with trivalent Cu, Ag or Au, the mixed-valent AgO, HSE06's gap was a few tenths of an eV narrower than the measured one, though it often overstates other metals' gaps between d levels."}, "notes": ["HSE06's band edges were sought on its k-mesh, at points where the ground state's bands lie at or near their edges, and where its own levels pointed to a narrower gap. So a place that symmetry doesn't fix is usually taken from those bands, and is only rough.", "The change that spin–orbit coupling makes to the gap is from HSE06 made self-consistent with it.", "Coordinates of k are in the reciprocal axes of the conventional cell."], "caution": "The crystal's structure or ground state is in some doubt; see the notes after the results.", "values": {"band_gap_eV": 0.94, "gap_type": "indirect", "valence_top_at": "near k = (−0.4, 0.43, 0.39)", "conduction_bottom_at": "zone-boundary point k = (0.5, 0, −0.5)", "least_direct_gap_eV": 1.09, "least_direct_gap_at": "near k = (−0.32, 0.32, 0.23)", "band_gap_with_spin_orbit_eV": 0.84, "least_direct_gap_with_spin_orbit_eV": 1.0}, "structure": {"cell": {"a": 6.098, "b": 6.225, "c": 8.728, "alpha": 96.63, "beta": 90.51, "gamma": 99.84}, "sites": [["Au", "1a", 0, 0, 0], ["I", "1e", 0.5, 0.5, 0], ["I", "2i", 0.1798, 0.8705, 0.7395], ["I", "2i", 0.1846, 0.7436, 0.1694], ["I", "2i", 0.2985, 0.378, 0.4406]], "relaxed_in": "r²SCAN+rVV10", "starting_structure": "a guess, made by putting other elements into another crystal's structure, and relaxing or resizing it with learned potentials"}, "ground_state": {"method": "r²SCAN+rVV10", "program": "dft", "energy_above_hull_meV_per_atom": 16, "band_gap_eV": 0.53, "band_gap_with_spin_orbit_eV": 0.43, "magnetic_order": "none"}, "notes_on_the_results": {"notes": ["The coupling changes the ground state's gap by at most a third, and on average narrows its direct gaps by under a third of the least one, so the bands are taken not to be inverted by it.", "In hindsight, the test on AgO probably shows no error of HSE06's.", "The remaining notes are on the crystal's structure and ground state.", "The crystal's relaxation moved far from the starting structure.", "The crystal's relaxation began in space group P1 with 8 atoms in the primitive cell, and ended within 0.03 Å of the higher symmetry of space group P-1."]}, "run_times": {"this_property": ["HSE06 single point with band energies (8 atoms, 60 k-points, bands at 9 k-points): 56 s on 32 vCPUs (Intel Xeon).", "HSE06 single point with band energies, 2 runs (8 atoms): 36 s (12 k-points, bands at 9 k-points) and 51 s (32 k-points, bands at 3 k-points) on 16 vCPUs (Intel Xeon).", "HSE06+SOC single point with band energies (8 atoms, 32 k-points, bands at 3 k-points): 5.0 min on 32 vCPUs (Intel Xeon).", "Together these used 3.6 vCPU-hours."]}}